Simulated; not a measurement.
{"step": "N2H4* + F* → NH2NH* + HF*", "face": "Pt(111)", "about": "Part of a network of reactions for the thermal atomic layer deposition of Pt on itself. The slab was cut from the crystal at rev-vdW-DF2's lattice (a = 3.954 Å), and is 6.8 Å thick, with its lowest 50% of atoms held. In rev-vdW-DF2's tests of this slab with Cl, CO and an adatom, a finer k-mesh than the energies' moved an energy of adsorption by up to 0.02 eV (1.5%), a wider cell (where the site was the same) by 0.03 eV (1.7%), and more held layers by 0.04 eV (2.7%), where the percentages are of those energies' mean size.", "method": "Plane-wave PAW DFT in our DFT code. rev-vdW-DF2 made the structures and vibrations, from starts that learned potentials proposed, and r²SCAN+rVV10, optB88-vdW and RPBE are single points on those structures. optB88-vdW is close kin to rev-vdW-DF2, so their agreement shows little, and RPBE has no dispersion, so it binds large fragments too weakly. A star marks what is adsorbed. Each fragment is alone in its cell on a clean face, where a film that grows is crowded and rough. Energies are electronic, with no zero-point energy unless they say so. The slab is Pt76, with its lowest 38 atoms held, in a cell of 1.29 nm² by 22.5 Å, with a dipole correction. Its k-mesh is 2×2 shifted for structures and 3×3 shifted for energies, which are extrapolated from a Gaussian smearing of 0.2 eV. Each energy had a search for lower electronic states. rev-vdW-DF2's also tested for a magnet, and the other methods have spin only where it found one. Wavenumbers are with the slab held still, so by the reduced mass the stretch of a bond to one of its atoms is too low, by up to about half where that atom is much the lighter. Reactants and products are each at their lowest found, and apart, from runs that aren't among those timed here. Atoms count as bonded within 1.22 times the sum of their covalent radii plus 0.1 Å, and hollows of different stacking aren't told apart.", "search": "The learned potential PET-MAD began 18 scans and 40 guesses with the bonds half made, and refined the lowest, which it also tried at 24 other places. Another learned potential climbed from 32 copies of the lowest tops. DFT tried 2 of the lowest paths, and a lower one may exist. Moves between sites and conformers are taken to be faster than the step. One calculator jumped between all these structures, which is the likely cause of any warning on its trajectory's energy.", "known_errors": ["Against 15 barriers of small molecules on Ru, Rh, Ir and NiAl, derived from measurements (three are those of functionals that match molecular beams, one of them RPBE), the mean absolute error was 0.41 eV (46% of the mean size) in rev-vdW-DF2, 0.50 (55%) in r²SCAN+rVV10, 0.35 (39%) in optB88-vdW and 0.16 (18%) in RPBE. On average rev-vdW-DF2 put the 7 from the gas 0.56 eV (77%) too low, the 5 splittings on the surface 0.29 eV (31%) too low and the 3 recombinations 0.28 eV (22%) too high. In rev-vdW-DF2, 29 differences between them of over 0.2 eV (0.87 on average) were 58% off, and 86% had the right sign. So rev-vdW-DF2 missed our pass mark (0.2 eV and 25%, with differences under 50% off and 85% right in sign). RPBE met it. Trends between faces are barely tested. No measured case had a halogen, a precursor or a large ligand, or was on Mo or a silicide.", "A random 162 steps were searched again on PET-MAD alone, about three times as hard and from another seed. In rev-vdW-DF2 its top was over 0.1 eV lower (about 14% of a typical barrier) in 24, and that much higher in 11. Only 10 of the lower ones were converged saddles that lead to the products, and those were at most 0.5 eV lower.", "As a test of the program alone, VASP made r²SCAN+rVV10 single points on the same structures for 1099 steps of smaller fragments without spin. Its barriers differed from our DFT code's by a mean 0.004 eV (0.6% of their mean size), and by at most 0.03."], "outcome": "The top is a saddle that was converged on DFT's forces, with a negative curvature along its mode. DFT relaxations from its two sides gave the structures before and after it. Those could stop at 0.05 eV/Å, so either may be a shelf and no true minimum.", "top_above_the_reactants_eV": {"rev-vdW-DF2": -0.5, "r²SCAN+rVV10": -0.5, "optB88-vdW": -0.44, "RPBE": -0.28, "range": "0.22 eV, 51% of their mean size (0.06 eV without RPBE)"}, "reaction_energy_eV": {"rev-vdW-DF2": -0.52, "r²SCAN+rVV10": -0.56, "optB88-vdW": -0.42, "RPBE": -0.37, "range": "0.19 eV, 41% of their mean size (0.14 eV without RPBE)", "signs": "agree"}, "rates": {"about": "By transition-state theory, at kT/h over the highest in free energy of the top and the two sides, with no tunnelling, diffusion or count of equivalent paths. Where two fragments meet, a constant is per site, and is to be multiplied by both coverages. The adsorbate's atoms vibrate harmonically on a rigid slab, with imaginary modes and those under 50 cm⁻¹ raised to that, which understates the entropy of what is loosely bound.", "°C": [200, 300, 400], "forward": "In every method its free energy only falls, so it's at the theory's ceiling of kT/h, about 1e13 per s.", "backward": {"rev-vdW-DF2_zero_point_change_to_the_top_eV": 0.01, "rev-vdW-DF2_prefactor_over_the_top_at_300_°C_per_s": "6.6e+10", "log10_rate_constant_per_s": {"rev-vdW-DF2": [6.2, 7.4, 8.2], "r²SCAN+rVV10": [5.8, 7.0, 7.9], "optB88-vdW": [7.3, 8.2, 8.9], "RPBE": [7.8, 8.7, 9.3], "range": [2.0, 1.7, 1.4], "range_without_RPBE": [1.5, 1.2, 1.0]}}}, "in_rev-vdW-DF2": {"apart": {"N2H4*": "N to 1 Pt", "F*": "F to 1 Pt", "HF*": "no bond to the slab", "NH2NH*": "N to 2 Pt; N to 1 Pt"}, "along_the_path": {"before": {"eV_against_the_top_on_the_structures_mesh": -0.18, "parting_N4–H6_Å": 1.04, "forming_H6–F7_Å": 1.76, "bonded": "N to 1 Pt (×2); F to 1 Pt"}, "top": {"eV_against_the_top_on_the_structures_mesh": 0.0, "parting_N4–H6_Å": 1.35, "forming_H6–F7_Å": 1.1, "bonded": "N to 1 Pt (×2)"}, "after": {"eV_against_the_top_on_the_structures_mesh": -0.05, "parting_N4–H6_Å": 1.61, "forming_H6–F7_Å": 0.98, "bonded": "N to 1 Pt (×2)"}}, "at_the_top": {"bonds_to_the_slab_Å": {"N1–Pt(s)": [2.11], "N4–Pt(s)": [2.08]}, "own_bonds_Å": {"N1–H2": 1.03, "N1–H3": 1.03, "N1–N4": 1.46, "N4–H5": 1.03, "N4–H6": 1.35, "H6–F7": 1.1}, "bader_charge_e": -0.15, "bader_charges_e": {"N1": -0.64, "H2": 0.41, "H3": 0.43, "N4": -0.64, "H5": 0.38, "H6": 0.62, "F7": -0.71}, "work_function_eV": {"clean": 5.95, "with_it": 5.22}, "d_band_centre_of_the_bonded_atoms_when_clean_eV": -2.18, "largest_move_of_a_slab_atom_Å": 0.1, "wavenumbers_cm-1": "164i 86 120 176 223 375 383 523 657 752 842 1081 1113 1215 1283 1363 1474 1564 3284 3356 3386", "structure_Å": "N1 0.00 0.00 2.06; H2 0.12 0.93 2.48; H3 -0.70 -0.55 2.57; N4 1.25 -0.76 2.05; H5 1.94 -0.25 2.62; H6 0.75 -1.96 2.38; F7 0.00 -2.77 2.47; Pt(s) -0.64 0.25 0.06; Pt(s) 1.94 -0.89 0.09"}}, "notes": ["In rev-vdW-DF2, r²SCAN+rVV10, optB88-vdW, RPBE the top lies below the reactants or the products, so the barrier is only the rise to the higher of those."], "notes_on_the_results": {"doubts": ["The minimum just before the top, with the reactants side by side, lies 0.68 eV below them apart, so the barrier from there is that much higher."]}, "run_times": ["a search for a fragment's poses with the learned potential PET-MAD (82 atoms): 253 s on 16 vCPUs (Intel Xeon).", "a search for a step's saddles with the learned potential PET-MAD (83 atoms): 2,360 s on 16 vCPUs (Intel Xeon).", "rev-vdW-DF2 search for a saddle and its ends in our DFT code, with the learned potential PET-MAD choosing the steps, 2 runs (83 atoms): 382 to 445 s each on 16 vCPUs (AMD EPYC).", "rev-vdW-DF2 relaxation of a slab in our DFT code (76 atoms): 85 s on 16 vCPUs (Intel Xeon).", "rev-vdW-DF2 single point on a slab in our DFT code, with a search for lower electronic states, 3 runs (76 to 83 atoms): 46 to 482 s each on 16 vCPUs (AMD EPYC, Intel Xeon).", "r²SCAN+rVV10 single point on a slab in our DFT code, with a search for lower electronic states, 2 runs (76 to 83 atoms): 208 to 274 s each on 16 vCPUs (AMD EPYC, Intel Xeon).", "optB88-vdW single point on a slab in our DFT code, with a search for lower electronic states, 2 runs (76 to 83 atoms): 71 to 143 s each on 16 vCPUs (AMD EPYC, Intel Xeon).", "RPBE single point on a slab in our DFT code, with a search for lower electronic states, 2 runs (76 to 83 atoms): 71 to 78 s each on 16 vCPUs (AMD EPYC).", "searches for saddles and their ends with a learned potential, and not DFT (83 atoms): 28 s on one shared H100.", "rev-vdW-DF2 force constants of an adsorbate by finite differences in our DFT code, 2 runs (83 atoms): 312 to 544 s each on 16 vCPUs (AMD EPYC)."]}